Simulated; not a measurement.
{"step": "CH2CHC* → CHCHC* + H*", "face": "θ-CuAl₂(101)", "about": "Part of a network of reactions for the thermal atomic layer deposition of CuAl2 on itself. The slab was cut from the crystal at rev-vdW-DF2's lattice (a = 6.044, c = 4.870 Å), and is 6.3 Å thick, with its lowest 42% of atoms held and Al and Cu outermost. In rev-vdW-DF2 its surface energy is 20% above that of the lowest face that was tried, (001), at chemical potentials midway between those of the film's equilibria with its two neighbouring solids. In rev-vdW-DF2's tests of this slab with Cl, CO and an adatom, a finer k-mesh than the energies' moved an energy of adsorption by up to 0.03 eV (2.5%), a wider cell (where the site was the same) by 0.01 eV (1.1%), and more held layers by 0.11 eV (10.4%), where the percentages are of those energies' mean size. By rev-vdW-DF2's static energies this ending would take up more Al even at the film's Al-poor limit, so a lone fragment here binds to a face that would probably be partly covered. The film is taken to be this form of the crystal, though it may grow in another, or be amorphous.", "method": "Plane-wave PAW DFT in our DFT code. rev-vdW-DF2 made the structures and vibrations, from starts that learned potentials proposed, and r²SCAN+rVV10, optB88-vdW and RPBE are single points on those structures. optB88-vdW is close kin to rev-vdW-DF2, so their agreement shows little, and RPBE has no dispersion, so it binds large fragments too weakly. A star marks what is adsorbed. Each fragment is alone in its cell on a clean face, where a film that grows is crowded and rough. Energies are electronic, with no zero-point energy unless they say so. The slab is Al48Cu24, with its lowest 30 atoms held, in a cell of 1.41 nm² by 22.5 Å, with a dipole correction. Its k-mesh is 2×2 shifted for structures and 3×3 shifted for energies, which are extrapolated from a Gaussian smearing of 0.2 eV. Each energy had a search for lower electronic states. rev-vdW-DF2's also tested for a magnet, and the other methods have spin only where it found one. Wavenumbers are with the slab held still, so by the reduced mass the stretch of a bond to one of its atoms is too low, by up to about half where that atom is much the lighter. Reactants and products are each at their lowest found, and apart, from runs that aren't among those timed here. Atoms count as bonded within 1.22 times the sum of their covalent radii plus 0.1 Å, and hollows of different stacking aren't told apart.", "search": "The learned potential PET-MAD began 18 scans and 40 guesses with the bonds half made, and refined the lowest, which it also tried at 24 other places. Another learned potential climbed from 32 copies of the lowest tops. DFT tried 4 of the lowest paths, and a lower one may exist. Moves between sites and conformers are taken to be faster than the step. One calculator jumped between all these structures, which is the likely cause of any warning on its trajectory's energy.", "known_errors": ["Against 15 barriers of small molecules on Ru, Rh, Ir and NiAl, derived from measurements (three are those of functionals that match molecular beams, one of them RPBE), the mean absolute error was 0.41 eV (46% of the mean size) in rev-vdW-DF2, 0.50 (55%) in r²SCAN+rVV10, 0.35 (39%) in optB88-vdW and 0.16 (18%) in RPBE. On average rev-vdW-DF2 put the 7 from the gas 0.56 eV (77%) too low, the 5 splittings on the surface 0.29 eV (31%) too low and the 3 recombinations 0.28 eV (22%) too high. In rev-vdW-DF2, 29 differences between them of over 0.2 eV (0.87 on average) were 58% off, and 86% had the right sign. So rev-vdW-DF2 missed our pass mark (0.2 eV and 25%, with differences under 50% off and 85% right in sign). RPBE met it. Trends between faces are barely tested. No measured case had a halogen, a precursor or a large ligand, or was on Mo or a silicide.", "A random 162 steps were searched again on PET-MAD alone, about three times as hard and from another seed. In rev-vdW-DF2 its top was over 0.1 eV lower (about 14% of a typical barrier) in 24, and that much higher in 11. Only 10 of the lower ones were converged saddles that lead to the products, and those were at most 0.5 eV lower.", "As a test of the program alone, VASP made r²SCAN+rVV10 single points on the same structures for 1099 steps of smaller fragments without spin. Its barriers differed from our DFT code's by a mean 0.004 eV (0.6% of their mean size), and by at most 0.03."], "outcome": "The top is a saddle that was converged on DFT's forces, with a negative curvature along its mode. DFT relaxations from its two sides gave the structures before and after it. Those could stop at 0.05 eV/Å, so either may be a shelf and no true minimum.", "top_above_the_reactants_eV": {"rev-vdW-DF2": 1.17, "r²SCAN+rVV10": 1.23, "optB88-vdW": 1.21, "RPBE": 1.29, "range": "0.12 eV, 10% of their mean size (0.06 eV without RPBE)"}, "reaction_energy_eV": {"rev-vdW-DF2": 0.11, "r²SCAN+rVV10": 0.06, "optB88-vdW": 0.11, "RPBE": 0.26, "range": "0.20 eV, 148% of their mean size (0.05 eV without RPBE)", "signs": "agree"}, "rates": {"about": "By transition-state theory, at kT/h over the highest in free energy of the top and the two sides, with no tunnelling, diffusion or count of equivalent paths. Where two fragments meet, a constant is per site, and is to be multiplied by both coverages. The adsorbate's atoms vibrate harmonically on a rigid slab, with imaginary modes and those under 50 cm⁻¹ raised to that, which understates the entropy of what is loosely bound.", "°C": [200, 300, 400], "forward": {"rev-vdW-DF2_zero_point_change_to_the_top_eV": -0.19, "rev-vdW-DF2_prefactor_over_the_top_at_300_°C_per_s": "1.0e+13", "log10_rate_constant_per_s": {"rev-vdW-DF2": [2.6, 4.5, 5.8], "r²SCAN+rVV10": [1.9, 3.9, 5.3], "optB88-vdW": [2.1, 4.1, 5.5], "RPBE": [1.2, 3.3, 4.8], "range": [1.4, 1.2, 1.0], "range_without_RPBE": [0.7, 0.6, 0.5]}}, "backward": {"rev-vdW-DF2_zero_point_change_to_the_top_eV": -0.06, "rev-vdW-DF2_prefactor_over_the_top_at_300_°C_per_s": "1.3e+13", "log10_rate_constant_per_s": {"rev-vdW-DF2": [2.5, 4.4, 5.8], "r²SCAN+rVV10": [1.3, 3.4, 4.9], "optB88-vdW": [2.0, 4.0, 5.4], "RPBE": [2.7, 4.6, 5.9], "range": [1.4, 1.2, 1.0], "range_without_RPBE": [1.2, 1.0, 0.9]}}}, "in_rev-vdW-DF2": {"apart": {"CH2CHC*": "C to 2 Al and 1 Cu; C to 1 Cu; C to 1 Al", "CHCHC*": "C to 3 Al; C to 1 Cu; C to 1 Al and 1 Cu", "H*": "H to 1 Al and 1 Cu"}, "along_the_path": {"before": {"eV_against_the_top_on_the_structures_mesh": -0.94, "parting_C4–H6_Å": 1.1, "bonded": "C to 3 Al; C to 1 Al"}, "top": {"eV_against_the_top_on_the_structures_mesh": 0.0, "parting_C4–H6_Å": 1.55, "bonded": "C to 3 Al; C to 1 Al; H to 1 Al and 1 Cu"}, "after": {"eV_against_the_top_on_the_structures_mesh": -0.99, "parting_C4–H6_Å": 3.34, "bonded": "C to 3 Al; C to 1 Cu; C to 1 Al and 1 Cu; H to 1 Al and 1 Cu"}}, "at_the_top": {"bonds_to_the_slab_Å": {"C1–Al(s)": [2.02, 2.02, 2.08], "C4–Al(s)": [1.96], "H6–Cu(s)": [1.83], "H6–Al(s)": [1.94]}, "own_bonds_Å": {"C1–C2": 1.44, "C2–H3": 1.1, "C2–C4": 1.42, "C4–H5": 1.1}, "bader_charge_e": -2.61, "bader_charges_e": {"C1": -1.78, "C2": -0.07, "H3": 0.02, "C4": -0.71, "H5": 0.04, "H6": -0.11}, "work_function_eV": {"clean": 4.6, "with_it": 4.4}, "d_band_centre_of_the_bonded_atoms_when_clean_eV": -3.3, "largest_move_of_a_slab_atom_Å": 1.01, "wavenumbers_cm-1": "1179i 146 253 289 388 408 493 650 706 812 886 997 1038 1162 1241 1338 2947 3011", "structure_Å": "C1 0.00 0.00 0.07; C2 0.90 0.29 1.16; H3 0.89 -0.39 2.02; C4 1.64 1.49 1.32; H5 2.09 1.66 2.31; H6 0.58 2.57 0.97; Al(s) 0.83 -0.19 -1.82; Al(s) -1.23 1.48 -0.54; Al(s) -1.11 -1.69 -0.07; Al(s) 2.11 2.60 -0.23; Cu(s) -0.15 3.70 -0.26"}}, "notes_on_the_results": {"doubts": ["The top moves an atom of the slab by 1.01 Å, so it doesn't simply lie on the face as that was cut."]}, "run_times": ["a search for a fragment's poses with the learned potential PET-MAD (78 atoms): 495 s on 16 vCPUs (Intel Xeon).", "a search for a step's saddles with the learned potential PET-MAD (78 atoms): 427 s on 16 vCPUs (AMD EPYC).", "rev-vdW-DF2 search for a saddle and its ends in our DFT code, with the learned potential PET-MAD choosing the steps, 2 runs (78 atoms): 437 to 1,368 s each on 16 vCPUs (AMD EPYC).", "rev-vdW-DF2 relaxation of a slab in our DFT code (72 atoms): 53 s on 16 vCPUs (Intel Xeon).", "rev-vdW-DF2 single point on a slab in our DFT code, with a search for lower electronic states, 3 runs (72 to 78 atoms): 18 to 276 s each on 16 vCPUs (AMD EPYC, Intel Xeon).", "r²SCAN+rVV10 single point on a slab in our DFT code, with a search for lower electronic states, 2 runs (72 to 78 atoms): 152 to 230 s each on 16 vCPUs (Intel Xeon).", "optB88-vdW single point on a slab in our DFT code, with a search for lower electronic states, 2 runs (72 to 78 atoms): 28 to 153 s each on 16 vCPUs (AMD EPYC, Intel Xeon).", "RPBE single point on a slab in our DFT code, with a search for lower electronic states, 2 runs (72 to 78 atoms): 21 to 28 s each on 16 vCPUs (AMD EPYC).", "searches for saddles and their ends with a learned potential, and not DFT (78 atoms): 21 s on one shared H100.", "rev-vdW-DF2 force constants of an adsorbate by finite differences in our DFT code (78 atoms): 338 s on 16 vCPUs (AMD EPYC)."]}